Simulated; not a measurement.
{"fragment": "H", "formula": "H", "covered_by": "cymene*, 1 in the cell, or 0.6 a nm²", "abbreviations": {"cymene": "p-cymene, C10H14"}, "face": "Ru(0001)", "about": "Part of a network of reactions for the thermal atomic layer deposition of Ru on itself. The slab was cut from the crystal at rev-vdW-DF2's lattice (a = 2.711, c = 4.276 Å), and is 6.4 Å thick, with its lowest 50% of atoms held. In rev-vdW-DF2's tests of this slab with Cl, CO and an adatom, a finer k-mesh than the energies' moved an energy of adsorption by up to 0.01 eV (0.5%), a wider cell (where the site was the same) by 0.01 eV (0.6%), and more held layers by 0.07 eV (3.3%), where the percentages are of those energies' mean size.", "method": "Plane-wave PAW DFT in our DFT code. rev-vdW-DF2 made the structures and vibrations, from starts that learned potentials proposed, and r²SCAN+rVV10, optB88-vdW and RPBE are single points on those structures. optB88-vdW is close kin to rev-vdW-DF2, so their agreement shows little. RPBE has no dispersion, so it binds large fragments too weakly, to the slab and to each other. A star marks what is adsorbed. Energies are electronic, with no zero-point energy unless they say so. PET-MAD ran with D3 dispersion. The slab is Ru100, with its lowest 50 atoms held, in a cell of 1.59 nm² by 25 Å, with a dipole correction. Its k-mesh is 2×2 shifted for structures and 3×3 shifted for energies, which are extrapolated from a Gaussian smearing of 0.2 eV. Each energy had a search for lower electronic states. rev-vdW-DF2's also tested for a magnet, and the other methods have spin only where it found one. In a bond or a structure the slab's atoms are marked (s) and the layer's (l), and z is from the slab's highest atom under the layer alone. Atoms count as bonded within 1.22 times the sum of their covalent radii plus 0.1 Å, and hollows of different stacking aren't told apart. Wavenumbers are with the slab held still, so by the reduced mass the stretch of a bond to one of its atoms is too low, by up to about half where that atom is much the lighter. The layer is held still too, so the stretch of a heavy atom's bond to one of its light atoms can be several times too low. The layer's copies are spectators, and whatever the equation names is added to them. Every structure has that same count, which stay whole on the slab but are arranged anew, and its energy is taken against the layer alone, as its own search arranged it, which needn't be the lowest way. What is added can squeeze the spectators into the rest of a small cell, which can cost more than on a wide face at this coverage. Only a metal atom that is added, bare or in a complex, may bond to spectators, and not if one of its ligands is their like. Any other bond to one counts as another species, and so as another step. Whether such a layer would form, or last at a process's temperature, isn't tested here.", "the_layer_alone_in_rev-vdW-DF2": {"copies_by_their_bonds": {"C to 1 Ru (×5); H to 1 Ru": 1}}, "known_errors": ["Against 9 binding energies of H, O and small molecules on Ru, Rh and Ir, derived from measurements, the mean absolute error was 0.33 eV (29% of the mean size) in rev-vdW-DF2, 0.49 (43%) in r²SCAN+rVV10, 0.33 (29%) in optB88-vdW and 0.29 (25%) in RPBE. In rev-vdW-DF2, all of them were too strong. RPBE's error is mostly that of NH₃ and two alkanes, which it binds too weakly or not at all. In rev-vdW-DF2, 7 differences between them of over 0.2 eV (0.61 on average) were 25% off, and 100% had the right sign. So rev-vdW-DF2 missed our pass mark (0.2 eV and 25%, with differences under 50% off and 85% right in sign). Trends between faces are barely tested. No measured case had a halogen, a precursor or a large ligand, or was on Mo or a compound.", "That check is of clean faces. Among spectators only two values were checked, water's binding among O on Ru and CO's barrier to burning among O on Rh (with 0.44 of a layer, against the measured 0.5), and the mean absolute error was 0.18 eV (20% of the mean size) in rev-vdW-DF2, 0.33 (37%) in r²SCAN+rVV10, 0.18 (21%) in optB88-vdW and 0.27 (30%) in RPBE. These are too few for a pass.", "A lower arrangement may exist. A fragment that is no step's reactant has seldom had such a start.", "Of 161 random states and tops on covered faces, a search twice as long from another seed found one lower by over 0.1 eV for 29 (18%), by 1.12 eV at most, and only a higher one for 25. It found one for 1 of the 2 that had none.", "In 14 random cases with no spin in the narrower cells, VASP's r²SCAN+rVV10 gave the saddles' heights over their two ends within 0.008 eV of this program's on average (1.0% of their mean size), and 0.04 eV at worst."], "search": "The learned potential PET-MAD relaxed 56 starts, and then 32 changes to the lowest. Another learned potential relaxed the lowest again. DFT relaxed 4 of the proposed structures.", "reaction": "0.5 H2(g) → H*", "its_energy_eV": {"covered": {"rev-vdW-DF2": -0.56, "r²SCAN+rVV10": -0.66, "optB88-vdW": -0.5, "RPBE": -0.41, "range": "0.25 eV, 47% of their mean size (0.16 eV without RPBE)", "signs": "agree"}, "clean": {"rev-vdW-DF2": -0.62, "r²SCAN+rVV10": -0.73, "optB88-vdW": -0.56, "RPBE": -0.47}}, "rise_from_the_clean_face_eV": {"rev-vdW-DF2": 0.06, "r²SCAN+rVV10": 0.07, "optB88-vdW": 0.05, "RPBE": 0.06, "range": "0.02 eV, of values near zero (0.02 eV without RPBE)", "signs": "agree"}, "in_rev-vdW-DF2": {"bonded": "H to 3 Ru", "bonded_on_the_clean_face": "H to 3 Ru", "bonds_to_the_slab_Å": {"H1–Ru(s)": [1.9, 1.91, 1.91]}, "bader_charge_e": -0.26, "work_function_eV": {"the_layer_alone": 4.25, "with_it": 4.26}, "wavenumbers_cm-1": "699 729 1081", "to_the_nearest_spectators_Å": ["H1–H(l) 2.69"], "structure_Å": "H1 0.00 0.00 1.02; Ru(s) -1.37 -0.78 -0.04; Ru(s) 1.38 -0.76 -0.05; Ru(s) 0.01 1.58 -0.04; H(l) 1.08 -1.38 3.05"}, "notes": ["Some of the clean face's values are from a cell of another width."], "run_times": ["a search for a fragment's layers with the learned potential PET-MAD (244 atoms): 3,726 s on 16 vCPUs (AMD EPYC).", "anneals by molecular dynamics, and relaxations with a learned potential, and not DFT (124 atoms): 136 s on one shared H100.", "relaxations with a learned potential, and not DFT, 2 runs (124 to 125 atoms): 2 to 3 s each on one shared H100.", "rev-vdW-DF2 relaxation of a slab in our DFT code, 9 runs (124 to 125 atoms): 230 to 1,253 s each on 16 vCPUs (AMD EPYC, Intel Xeon).", "a run of our DFT code that needed more memory (124 atoms): 637 s on 16 vCPUs (AMD EPYC).", "rev-vdW-DF2 single point on a slab in our DFT code, with a search for lower electronic states (124 atoms): 344 s on 32 vCPUs (AMD EPYC).", "a search for a fragment's poses with the learned potential PET-MAD (101 atoms): 45 s on 16 vCPUs (AMD EPYC).", "a search for a fragment's poses among spectators with the learned potential PET-MAD (125 atoms): 415 s on 16 vCPUs (AMD EPYC).", "r²SCAN+rVV10 single point on a slab in our DFT code, with a search for lower electronic states, 2 runs (124 to 125 atoms): 345 to 857 s each on 16 vCPUs (AMD EPYC, Intel Xeon).", "optB88-vdW single point on a slab in our DFT code, with a search for lower electronic states, 2 runs (124 to 125 atoms): 95 to 167 s each on 16 vCPUs (AMD EPYC, Intel Xeon).", "RPBE single point on a slab in our DFT code, with a search for lower electronic states, 2 runs (124 to 125 atoms): 77 to 93 s each on 16 vCPUs (AMD EPYC).", "rev-vdW-DF2 single point on a slab in our DFT code, with a search for lower electronic states, 2 runs (124 to 125 atoms): 85 to 992 s each on 16 vCPUs (AMD EPYC).", "rev-vdW-DF2 force constants of an adsorbate by finite differences in our DFT code (125 atoms): 776 s on 16 vCPUs (Intel Xeon)."]}